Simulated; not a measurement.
{"formula": "La2Ru3PtGe4", "space_group": "P-4m2", "property": "plasma frequency and Fermi velocity", "method": {"name": "r²SCAN", "program": "The DFT code and BoltzTraP2 26.3.1", "known_error": "In our tests on 28 metals, its plasma frequencies missed the measured ones by 13% in the median and were mostly too high, most of all in the magnets Fe and FeSn, at 1.7 and 2.6 times the measured."}, "notes": ["BoltzTraP2 interpolated the bands from 702 irreducible k-points. The sums over the Fermi surface are at 300 K, without spin–orbit coupling. The plasma frequency is Drude's, unscreened. All electrons are taken to have one mean free path λ, which isn't calculated. Correlations that make electrons heavier are left out."], "structure": {"cell": {"a": 4.261, "c": 10.407}, "sites": [["La", "2g", 0, 0.5, 0.2419], ["Ru", "1a", 0, 0, 0], ["Ru", "1b", 0.5, 0.5, 0], ["Ru", "1c", 0.5, 0.5, 0.5], ["Pt", "1d", 0, 0, 0.5], ["Ge", "2g", 0, 0.5, 0.6248], ["Ge", "2g", 0, 0.5, 0.8878]], "relaxed_in": "r²SCAN", "starting_structure": "a calculated one, made by putting other elements into a structure from the Materials Project or the Crystallography Open Database and relaxing it with the learned potential PET-OMat"}, "values": {"plasma_frequency_eV": 3.29, "rms_fermi_velocity_1e5_m_per_s": 4.26, "resistivity_times_mean_free_path_1e-16_ohm_m2": 20.8, "lowest_plasma_frequency_eV": 2.68, "highest_plasma_frequency_eV": 4.25, "resistivity_times_mean_free_path_along_best_axis_1e-16_ohm_m2": 14.0, "resistivity_times_mean_free_path_along_worst_axis_1e-16_ohm_m2": 27.6}, "ground_state": {"method": "r²SCAN", "program": "dft", "energy_above_hull_meV_per_atom": 21, "magnetic_order": "none"}, "notes_on_the_results": {"notes": ["The plasma frequency is 2.68 eV in the ab plane and 4.25 along c, with a root mean square of 3.29. On their own k-mesh, these sums have 0.43 states per eV and atom at the Fermi level.", "The resistivity times λ is 27.6 × 10⁻¹⁶ Ω m² in the ab plane and 14.0 along c, with a harmonic mean of 20.8."]}, "run_times": {"this_property": ["r²SCAN single point with band energies (10 atoms, 256 k-points, bands at 50 k-points): 32 s on 4 vCPUs (AMD EPYC).", "r²SCAN single point with band energies, 6 runs (10 atoms, 256 k-points): from 14 s (bands at 126 k-points) to 36 s (bands at 320 k-points) on 16 vCPUs (AMD EPYC), summing to 2.8 min.", "BoltzTraP2, band interpolation and Boltzmann transport, 4 runs (10 atoms, 7 bands): from 3 s (50 irreducible k-points) to 6 s (702 irreducible k-points) on 4 vCPUs (AMD EPYC), summing to 15 s.", "Together these used 48 vCPU-minutes."]}}